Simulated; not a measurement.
{"formula": "HfCo3Al2", "space_group": "P-3m1", "property": "Bader charges", "method": {"name": "r²SCAN, with Bader's analysis of the density", "program": "our DFT code", "known_error": "In our tests on over 100 crystals, our DFT code's and VASP's mean charges of an element differed by 0.01 e in the median, and by about 0.3 e at most, in perchlorates, where our DFT code's match a calculation with all the electrons."}, "notes": ["Sites are numbered by element in the order of the structure's list, and are given only where an element's atoms differ by 0.05 e or more.", "A Bader charge is not an oxidation state: in a salt it's usually smaller, and in an alloy it also counts how the atoms share the space.", "Our own script averages the atoms' charges, and gives any maximum of the density on a bond between two like atoms of a non-metal or metalloid to those atoms.", "Electrons between the atoms, as in an electride, count as an atom's unless the density has a maximum there.", "The values leave out spin–orbit coupling.", "The remaining notes are on the crystal's structure and ground state.", "r²SCAN puts the magnetic metals Cr, Fe and Co too low in energy beside many of their compounds, so one that has been made can seem unstable, most of all where that element is among its competing phases.", "r²SCAN can give a metal moments that are too large, or that the real one lacks, and can choose the wrong order."], "caution": "The crystal's structure or ground state is in some doubt; see the notes after the results.", "values": {"mean_charges_e": {"Hf": 1.44, "Co": -1.58, "Al": 1.66}, "charges_of_unlike_sites_e": {"Co1": -1.54, "Co2": -1.73, "Co3": -1.48, "Al1": 1.52, "Al2": 1.79, "Al3": 1.66}, "mean_basin_volumes_Å3": {"Hf": 12.4, "Co": 17.2, "Al": 6.8}}, "structure": {"cell": {"a": 4.181, "c": 10.267}, "sites": [["Hf", "2d", "1/3", "2/3", 0.1707], ["Co", "2c", 0, 0, 0.2593], ["Co", "2d", "1/3", "2/3", 0.4214], ["Co", "2d", "1/3", "2/3", 0.9154], ["Al", "1a", 0, 0, 0], ["Al", "1b", 0, 0, 0.5], ["Al", "2d", "1/3", "2/3", 0.659]], "relaxed_in": "r²SCAN", "starting_structure": "a calculated one from the Alexandria database"}, "ground_state": {"method": "r²SCAN", "program": "our DFT code", "energy_above_hull_meV_per_atom": 40, "magnetic_order": "antiferromagnetic"}, "notes_on_the_results": {"notes": ["The remaining notes are on the crystal's structure and ground state.", "In its magnetic order, a distortion strains the crystal by up to 2.0% and shifts atoms by up to 0.02 Å, which is averaged out in the structure that is given."]}, "run_times": {"this_property": ["Our DFT code, r²SCAN single point with Bader charges (24 atoms, 294 k-points, spin-polarised): 99 s on 16 vCPUs (AMD EPYC)."]}}